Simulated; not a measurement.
{"formula": "Yb8Cl17", "space_group": "C2/c", "property": "magnetic ground state among collinear orders", "method": {"name": "r²SCAN", "program": "dft", "known_error": "On compounds of Ce, Yb and the actinides in our tests, it told rightly whether a magnet has a net moment or is an antiferromagnet in 29 of 41, and gave moments to 30 of 43 that have no magnetic order. Its competing phases and elements may have used any of our builds. Put on one zero, their energies agreed within 0.13 meV per atom in nine of ten, but about one magnetic run in fifty ended in another state."}, "notes": ["The moments are spins alone, and a site's is that within a sphere whose radius is about 0.4 of its atom's shortest bond.", "A label such as Yb1 counts that element's sites, in the structure's order.", "The values with spin–orbit coupling rest on a further run, with no atom moved and the spins started along c. All the others leave it out.", "r²SCAN binds trivalent Yb too weakly, by about 0.6 eV for each Yb atom beyond its usual error, and divalent YbCl₂ by 0.4, in our tests against measurement.", "r²SCAN can give a metal moments that are too large, or that the real one lacks, and can choose the wrong order."], "caution": "Some of these results are doubtful; see the notes after them.", "values": {"magnetic_order": "ferromagnetic", "kind_of_order_is_decided_in_this_method": false, "net_moment_μB_per_formula_unit": 1.0, "magnetisation_T": 0.019, "site_moments_μB": {"Yb1": 0.14, "Yb2": 0.11, "Yb3": 0.1, "Yb4": 0.15}, "spin_polarisation_at_fermi_level_percent": -100, "whole_band_gap_of_the_insulating_spin_eV": 2.22, "with_spin_orbit": {"net_spin_moment_μB_per_formula_unit": 0.45}, "without_it_on_the_same_k_points": {"net_spin_moment_μB_per_formula_unit": 0.45}, "list_of_orders": [{"order": "parallel spins", "energy_meV_per_magnetic_atom": -0.2}, {"order": "weak moments", "energy_meV_per_magnetic_atom": -0.1}, {"order": "no moments", "energy_meV_per_magnetic_atom": 11.5}]}, "structure": {"cell": {"a": 54.426, "b": 6.52, "c": 6.939, "beta": 96.37}, "sites": [["Yb", "8f", 0.0298, 0.231, 0.0714], ["Yb", "8f", 0.0909, 0.2255, 0.5331], ["Yb", "8f", 0.153, 0.2256, 0.1813], ["Yb", "8f", 0.2157, 0.2257, 0.6316], ["Cl", "4e", 0, 0.9376, 0.25], ["Cl", "8f", 0.0259, 0.3833, 0.4292], ["Cl", "8f", 0.0603, 0.0609, 0.8024], ["Cl", "8f", 0.0801, 0.401, 0.1758], ["Cl", "8f", 0.1214, 0.0583, 0.854], ["Cl", "8f", 0.1375, 0.4153, 0.5033], ["Cl", "8f", 0.1833, 0.0537, 0.9191], ["Cl", "8f", 0.1962, 0.4362, 0.2997], ["Cl", "8f", 0.2445, 0.0181, 0.386]], "relaxed_in": "r²SCAN", "starting_structure": "a calculated one from the Materials Project"}, "ground_state": {"method": "r²SCAN", "program": "dft", "energy_above_hull_meV_per_atom": 0}, "notes_on_the_results": {"notes": ["By their coarse meshes of k-points, the list's energies can be several meV off.", "The polarisation is averaged over about 0.1 eV, and is negative since it favours the minority spin.", "The magnetic order is undecided, since the lowest states are too close to rank with confidence. One of them has a net moment of 0.4 μB per formula unit, and the values are for another.", "No state is clearly lower than this one, of those found from 12 collinear starts. The list's distances and energies, per Yb, are from rougher runs with fewer k-points, on the structure relaxed from parallel spins. With the full k-points, and relaxed only where that promised a gain, the best other state, which has no moments, lies 11.7 meV per Yb higher. One rougher run, whose opposed spins are slight within the atomic spheres, ended 0.1 meV per Yb below parallel spins, and isn't counted among the other states. So parallel spins may lead by less or not at all.", "The ground state's Fermi level lies less than 0.1 eV below a gap of about 2.0 eV, with 2 holes between them for every 50 atoms. A functional without exact exchange, or a high symmetry, can spread out a carrier that the real crystal traps. It is a half-metal, with its gap in the majority spin. r²SCAN puts ytterbium's filled 4f states too high, which often closes a gap, and then makes its magnetic order and spin polarisation unreliable. In that functional the crystal's electrons nearly fill whole bands, so the real one may well be a semiconductor.", "Its states at the Fermi level have no value with spin–orbit coupling, since the ground state and the further runs with it and without it don't all have the same net moment, which may or may not be the coupling's doing.", "Its moment on Yb probably comes from its 4f states lying too high, since divalent Yb has none."]}}